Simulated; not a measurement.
{"formula": "TbFe4Al9Si6", "space_group": "P4_2/nmc", "property": "orbital make-up of the electronic states", "method": {"name": "r²SCAN, with Löwdin's projections of the states", "program": "our DFT code", "known_error": "In our tests on 61 crystals, our DFT code and VASP agreed within 0.05 eV on a centre and 1 point on a share nine times in ten, but another choice of orbitals often changes a share by 10 to 60% of itself, and typically moves a centre by 0.1 eV, or by 0.3 for an early metal's d and 0.7 for a metal's p."}, "notes": ["Our DFT code projects the states on free atoms' orbitals, made orthogonal by Löwdin's method, and our own script averages over energy, so counts and shares are approximate.", "A shell's centre is the mean energy of the middle 80% of its filled states, over all its element's atoms, and its marks are the means around their 10% and 90% points. Its count includes its share of the bonds, so a formally empty shell has one too.", "Energies are from the Fermi level, and states are counted down to −12 eV, or −17 for Tb 5d, Al 3p and Si 3p. A shell may have gaps between its marks, so its centre is a mean and needn't be a level. Weight in a distant band can pull a mark far out, and the centre too.", "Densities of states are of both spins, and are converged to about 5%, except beside narrow peaks and in dips. Those at the Fermi level are averaged over about 0.1 eV, so beside a steep edge they take in its tail.", "The rest of the states lies in shells that aren't named, such as most elements' outer s, or in no orbital, as between the atoms. Most metals' empty p shells aren't projected on, so their neighbours' counts and shares take in part of that weight.", "The d shell of Tb is wide enough to take in part of the neighbours' states, so its weight in the filled states and at the Fermi level can be too high.", "The remaining notes are on the crystal's structure and ground state.", "Tb is calculated as trivalent, with its 4f electrons held in the core, so their moment and levels are left out. Its PAW file is pslibrary's, regenerated with an added f projector that was set by agreement with VASP."], "caution": "The crystal's structure or ground state is in some doubt; see the notes after the results.", "values": {"filled_shells": {"Tb 5d": {"electrons_per_atom": 2.6, "centre_eV": -3.26, "lower_mark_eV": -7.8, "upper_mark_eV": -0.7}, "Fe 3d": {"electrons_per_atom": 7.2, "centre_eV": -1.72, "lower_mark_eV": -3.9, "upper_mark_eV": -0.7}, "Al 3p": {"electrons_per_atom": 2.1, "centre_eV": -4.38, "lower_mark_eV": -9.9, "upper_mark_eV": -1.0}, "Si 3p": {"electrons_per_atom": 2.8, "centre_eV": -4.51, "lower_mark_eV": -8.9, "upper_mark_eV": -1.3}}, "states_at_the_fermi_level_per_eV_per_atom": 0.049, "mean_states_per_eV_per_atom_in_ranges_from_the_fermi_level": {"−1.5 to 0 eV": 0.73, "−0.3 to 0 eV": 0.14, "0 to 0.3 eV": 0.17, "0 to 1.5 eV": 0.25}, "shares_at_the_fermi_level_percent": {"Fe 3d": 40, "Si 3p": 21, "Al 3p": 15, "Tb 5d": 7, "the rest": 17}, "states_at_the_fermi_level_per_eV_per_atom_of_its_element": {"Tb 5d": 0.069, "Fe 3d": 0.097, "Al 3p": 0.016, "Si 3p": 0.034}}, "structure": {"origin_choice": 2, "cell": {"a": 8.598, "c": 15.078}, "sites": [["Tb", "4d", 0.25, 0.25, 0.1641], ["Fe", "8f", 0.0052, 0.9948, 0.25], ["Fe", "8g", 0.25, 0.028, 0.4995], ["Al", "4c", 0.75, 0.25, 0.5245], ["Al", "8g", 0.25, 0.0678, 0.3394], ["Al", "8g", 0.25, 0.5941, 0.6471], ["Al", "16h", 0.0048, 0.547, 0.4192], ["Si", "8g", 0.25, 0.0106, 0.8116], ["Si", "8g", 0.25, 0.1128, 0.9702], ["Si", "8g", 0.25, 0.5928, 0.1943]], "relaxed_in": "r²SCAN", "starting_structure": "a measured one from the Crystallography Open Database"}, "ground_state": {"method": "r²SCAN", "program": "our DFT code", "energy_above_hull_meV_per_atom": 0, "magnetic_order_without_4f_moments": "none"}, "notes_on_the_results": {"notes": ["Within 1.5 eV of the Fermi level the density of states, per eV and atom and averaged over about 0.1 eV, is highest (1.24) at −1.30 eV. It stays above half of that from −1.93 to −0.63 eV, which reaches beyond those 1.5 eV. Within 1.5 eV of the Fermi level it is lowest (0.049) at the Fermi level.", "The remaining notes are on the crystal's structure and ground state.", "The ground state's bands, in r²SCAN, touch or overlap only slightly, and that functional can close a real gap."]}, "run_times": {"this_property": ["Our DFT code, r²SCAN single point with density of states (80 atoms, 48 k-points, 320-point k-mesh for the density of states): 9.0 min on 16 vCPUs (Intel Xeon)."]}}